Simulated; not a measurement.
{"formula": "Sr16Cu8O23", "space_group": "P-1", "property": "magnetic ground state among collinear orders", "method": {"name": "r²SCAN", "program": "dft", "known_error": "On insulators without a U in our tests, it told rightly whether a magnet has a net moment or is an antiferromagnet in 124 of 135, missed measured ordered moments by 0.4 μB on average, and gave an order to 9 of 22 that really have none. Its competing phases and elements may have used one too. Put on one zero, their energies agreed within 0.13 meV per atom in nine of ten, but about one magnetic run in fifty ended in another state."}, "notes": ["The moments are spins alone, and a site's is that within a sphere whose radius is about 0.4 of its atom's shortest bond.", "A label such as Cu1 counts that element's sites, in the structure's order.", "r²SCAN binds monovalent Cu in oxides too weakly against divalent Cu and the metal, by about 0.1 eV for each Cu atom in our test against measurement. So it makes Cu₂O unstable against CuO and Cu, though the real one is stable."], "caution": "Some of these results are doubtful; see the notes after them.", "structure": {"cell": {"a": 6.832, "b": 10.105, "c": 11.248, "alpha": 106.57, "beta": 98.12, "gamma": 105.87}, "sites": [["Sr", "2i", 0.0305, 0.7411, 0.3748], ["Sr", "2i", 0.0927, 0.3861, 0.3775], ["Sr", "2i", 0.1553, 0.8632, 0.1251], ["Sr", "2i", 0.2065, 0.5093, 0.1283], ["Sr", "2i", 0.2818, 0.9914, 0.8742], ["Sr", "2i", 0.3418, 0.6412, 0.8713], ["Sr", "2i", 0.4054, 0.1138, 0.6255], ["Sr", "2i", 0.4657, 0.7612, 0.6229], ["Cu", "2i", 0.0668, 0.0653, 0.3763], ["Cu", "2i", 0.1869, 0.1862, 0.1255], ["Cu", "2i", 0.3218, 0.3208, 0.8793], ["Cu", "2i", 0.4394, 0.4379, 0.6271], ["O", "1a", 0, 0, 0], ["O", "2i", 0.0472, 0.7372, 0.8742], ["O", "2i", 0.1052, 0.4021, 0.8845], ["O", "2i", 0.1156, 0.1163, 0.7457], ["O", "2i", 0.168, 0.8562, 0.6223], ["O", "2i", 0.2059, 0.5153, 0.6255], ["O", "2i", 0.253, 0.2511, 0.5017], ["O", "2i", 0.3012, 0.9861, 0.3755], ["O", "2i", 0.3265, 0.6394, 0.3727], ["O", "2i", 0.3731, 0.3739, 0.2483], ["O", "2i", 0.4183, 0.1069, 0.1256], ["O", "2i", 0.4474, 0.7461, 0.1157]], "relaxed_in": "r²SCAN", "starting_structure": "a calculated one from the Materials Project"}, "values": {"magnetic_order": "antiferromagnetic", "kind_of_order_is_decided_in_this_method": true, "net_moment_μB_per_formula_unit": 0.0, "site_moments_μB": {"Cu1": [0.49, -0.49], "Cu2": [0.46, -0.46], "Cu4": [0.46, -0.46], "O2": [0.07, -0.07], "O4": [0.11, -0.11], "O5": [0.08, -0.08], "O6": [0.07, -0.07], "O8": [0.08, -0.08], "O9": [0.07, -0.07], "O11": [0.07, -0.07]}, "list_of_orders": [{"order": "the ground state's order (spins opposed in all of the Cu1–Cu2 pairs at 3.49 Å, all of the Cu1–Cu1 pairs at 3.53 Å, all of the Cu2–Cu4 pairs at 3.91 Å, all of the Cu1–Cu4 pairs at 3.91 Å, all of the Cu2–Cu2 pairs at 3.93 Å, all of the Cu1–Cu1 pairs at 6.80 Å and none at 6.84 Å)", "energy_meV_per_magnetic_atom": -27}, {"order": "spins opposed in all of the Cu1–Cu2 pairs at 3.49 Å, all of the Cu1–Cu1 pairs at 3.53 Å, all of the Cu2–Cu4 pairs at 3.91 Å, all of the Cu1–Cu4 pairs at 3.91 Å, all of the Cu2–Cu2 pairs at 3.93 Å, none of the Cu1–Cu1 pairs at 6.80 Å and all at 6.84 Å", "energy_meV_per_magnetic_atom": -26}, {"order": "spins opposed in none of the Cu1–Cu2 pairs at 3.49 Å, none of the Cu1–Cu1 pairs at 3.53 Å, all of the Cu2–Cu4 pairs at 3.91 Å, all of the Cu1–Cu4 pairs at 3.91 Å, all of the Cu2–Cu2 pairs at 3.93 Å, none of the Cu1–Cu1 pairs at 6.80 Å and none at 6.84 Å", "energy_meV_per_magnetic_atom": -26}, {"order": "spins opposed in none of the Cu1–Cu2 pairs at 3.49 Å, none of the Cu1–Cu1 pairs at 3.53 Å, all of the Cu2–Cu4 pairs at 3.91 Å, all of the Cu1–Cu4 pairs at 3.91 Å, none of the Cu2–Cu2 pairs at 3.93 Å, none of the Cu1–Cu1 pairs at 6.80 Å and none at 6.84 Å", "energy_meV_per_magnetic_atom": 0}]}, "ground_state": {"method": "r²SCAN", "program": "dft", "energy_above_hull_meV_per_atom": 17}, "notes_on_the_results": {"notes": ["By their coarse meshes of k-points, the list's energies can be several meV off.", "Spins are opposed in all of the Cu1–Cu2 pairs at 3.49 Å and in all of the Cu1–Cu1 pairs at 3.53 Å. The spins form alternating (001) layers, 2.6 Å apart. The pairs that O bridges at over 140° are Cu–O–Cu at 3.91 Å (180°), all opposed.", "This is the lowest state found from 43 collinear starts. The list's distances and energies, per magnetic atom, are from rougher runs with fewer k-points, on the structure relaxed from parallel spins. With the two compared states relaxed and with the full k-points, this state lies 28 meV per magnetic atom below the state that parallel spins led to. Some spins of a parallel start turned over by themselves, so there is no relaxed parallel state to compare with. The list leaves out further states, from −26 up. The atoms that count as magnetic here are 3/4 of the Cu.", "Without a U, the gap in r²SCAN of a compound with moments on an open d shell can be several times too narrow."]}}